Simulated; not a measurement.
{"formula": "Rb6VCl8", "space_group": "Fm-3m", "property": "electric field gradients and quadrupole couplings", "method": {"name": "r²SCAN+U+rVV10 (U = 1 eV on V)", "program": "dft", "known_error": "In our tests on 74 crystals, none a known magnet or with a U, 83 quadrupole couplings lay typically 10% from the measured ones, but small ones can be far off, and in four salts with nearly degenerate d orbitals Fe's Mössbauer splittings were mostly 1.6 to 3 times too large."}, "notes": ["The gradients are for atoms at rest. Vzz is the tensor's principal value of largest size. A coupling is the size of eQVzz/h, for the isotope's tabulated quadrupole moment Q (Stone, IAEA, INDC(NDS)-0833, 2021). A site's number counts its element's sites in the structure's order.", "The gradients are those of the magnetic state, whose order, uneven filling of the orbitals or slight distortion can give a site a gradient or an asymmetry that the structure's symmetry forbids. Where it makes a site's atoms differ, the largest is given. An NQR line leaves out the hyperfine field of that order, which would split it.", "The remaining notes are on the crystal's structure and ground state.", "In our tests on five chlorides and bromides, the gap in r²SCAN with a U was up to 1.5 eV too narrow.", "r²SCAN+U+rVV10 can choose the wrong magnetic order, or give one to a crystal that really has none."], "caution": "The crystal's structure or ground state is in some doubt; see the notes after the results.", "structure": {"cell": {"a": 12.825}, "sites": [["Rb", "24d", 0, 0.25, 0.25], ["V", "4a", 0, 0, 0], ["Cl", "8c", 0.25, 0.25, 0.25], ["Cl", "24e", 0.1997, 0, 0]], "relaxed_in": "r²SCAN+U+rVV10 (U = 1 eV on V)", "starting_structure": "a guess, made by putting other elements into another crystal's structure, and relaxing or resizing it with learned potentials"}, "values": {"sites": {"Rb": {"Vzz_1e21_V_per_m2": 4.5, "asymmetry": 0.6, "isotope": "87Rb", "quadrupole_coupling_size_MHz": 14.5, "highest_NQR_line_MHz": 7.69}, "V": {"Vzz_1e21_V_per_m2": 0.0}, "Cl1": {"Vzz_1e21_V_per_m2": 0.0}, "Cl2": {"Vzz_1e21_V_per_m2": 5.46, "asymmetry": 0.0, "Vzz_axis": "along ⟨100⟩ (towards a neighbouring V)", "isotope": "35Cl", "quadrupole_coupling_size_MHz": 10.8, "highest_NQR_line_MHz": 5.4}}}, "ground_state": {"method": "r²SCAN+U+rVV10", "program": "dft", "energy_above_hull_meV_per_atom": 42, "magnetic_order": "ferromagnetic", "kind_of_order_is_decided_in_this_method": false}, "notes_on_the_results": {"notes": ["By Löwdin's projections, Cl2's p orbital along the axis of Vzz holds 1.85 electrons, and the two across it 1.94 each on average. These counts move charge from anions to cations, so they compare only between sites with like neighbours, and to about 0.03 electron. In our tests an imbalance of under 0.2 electron followed the gradient poorly.", "The remaining notes are on the crystal's structure and ground state.", "The magnetic order is undecided, since the lowest states are too close to rank with confidence. The spins lie 9.1 Å or more apart and hardly couple, so they would be paramagnetic at all but the lowest temperatures."]}, "run_times": {"this_property": ["r²SCAN+U+rVV10 single point with electric field gradients (15 atoms, 4×4×4 k-mesh, spin-polarised): 59 s on 4 vCPUs (Intel Xeon).", "r²SCAN+U+rVV10 single point (15 atoms, 4×4×4 k-mesh, spin-polarised): 72 s on 4 vCPUs (Intel Xeon).", "Together these used 8.7 vCPU-minutes."]}}